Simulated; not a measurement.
{"formula": "LiTa3O8", "space_group": "C2/c", "property": "spin–orbit splittings at the band edges", "method": {"name": "r²SCAN with spin–orbit coupling", "program": "dft", "known_error": "In our tests on 11 semiconductors with no atom heavier than tellurium, r²SCAN's split-off energies were typically 5% under the measured ones (in Carrier and Wei, arXiv:cond-mat/0403409), while its gaps are usually too narrow, and its spin splittings have had only one test against measurement (Sakano et al., arXiv:1205.3005)."}, "notes": ["The bands, and so the gap, were made self-consistent with spin–orbit coupling, with no atom moved.", "The crystal has an inversion, which with time reversal keeps every level twofold, so no band's spins are split.", "Coordinates of k are in the reciprocal axes of the conventional cell.", "The remaining notes are on the crystal's structure and ground state.", "In a wide-gap oxide of Ti, V, Nb, Ta, Mo or W, the gap in r²SCAN is typically 0 to 15% below the measured edge of absorption, by our tests."], "caution": "The crystal's structure or ground state is in some doubt; see the notes after the results.", "values": {"r²SCAN_gap_without_the_coupling_eV": 3.93, "r²SCAN_gap_with_the_coupling_eV": 3.9, "valence_top_at": "Γ", "conduction_bottom_at": "near k = (0.07, 0.01, −0.3)", "valence_spin_splitting_meV": 0, "valence_spin_splitting_coefficient_α_eV_Å": 0, "conduction_spin_splitting_meV": 0, "conduction_spin_splitting_coefficient_α_eV_Å": 0}, "structure": {"cell": {"a": 9.429, "b": 11.565, "c": 5.045, "beta": 90.94}, "sites": [["Li", "4e", 0, 0.1572, 0.25], ["Ta", "4e", 0, 0.6692, 0.25], ["Ta", "8f", 0.2406, 0.0868, 0.7463], ["O", "8f", 0.1166, 0.3219, 0.0754], ["O", "8f", 0.1167, 0.197, 0.6048], ["O", "8f", 0.1325, 0.4366, 0.5818], ["O", "8f", 0.1461, 0.0491, 0.064]], "relaxed_in": "r²SCAN", "starting_structure": "a measured one from the Crystallography Open Database"}, "ground_state": {"method": "r²SCAN", "program": "dft", "energy_above_hull_meV_per_atom": 0, "magnetic_order": "none"}, "notes_on_the_results": {"notes": ["Without the coupling, neither edge is a threefold level that lies clear of the other bands, so no split-off energy is given.", "The remaining notes are on the crystal's structure and ground state.", "The crystal's relaxation moved far from the starting structure.", "Learned potentials relaxed some other structures of this formula and put them higher, and DFT didn't calculate them, so one may still be lower."]}, "run_times": {"this_property": ["r²SCAN+SOC single point with band energies (24 atoms, 36 k-points, with a search for the band edges): 4.4 min on 16 vCPUs (AMD EPYC)."]}}